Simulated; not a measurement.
{"material": "amorphous SiO₂", "defect": "Hf in place of Si", "method": "These results are calculated by density functional theory, in the hybrid HSE06 unless a key names another functional. The film is modelled by 6 periodic cells, with no surface, which were chosen from 12 for a low energy, a wide gap and few dangling bonds. First the learned potential PET-MAD-S 1.6 quenched them from the melt at about 80 K/ps, with springs to keep hot anions from pairing. r²SCAN then aged each by keeping whichever of over 100 local disturbances lowered it, and r²SCAN+rVV10 relaxed it to zero stress. Plain r²SCAN then relaxed its atoms once more. Each site is a random Si atom of a cell. The film only relaxes about the defect, and isn't melted or annealed with it, so an impurity that was there during growth may be bonded otherwise. Our plane-wave PAW DFT code relaxed each charge at fixed volume and spin, first in r²SCAN (500 eV) from distorted starts and from the neighbouring charges' structures, and then in HSE06 (450 eV) from the best of those, at the k-point (¼, ¼, ¼), with Γ too for the band edges. Spin–orbit coupling and zero-point motion are left out. Charged cells have Kumagai and Oba's correction, and vertical levels that of Gake et al., both in our own code, with the film's dielectric constants from perturbation theory in r²SCAN, at Γ in one to three of its cells.", "known_error": "In our tests, mostly on vacancies, H and main-group guests in oxides and nitrides, a site's thermodynamic level in HSE06 moved by 0.05 eV in VASP at the same structures (root mean square), by 0.2 in a cell four times as large, and by 0.2 with 60% more starts, which moved a mean of six sites by 0.1. Most hardly moved, and a few by 1 eV or more. Those starts moved HSE06's vertical levels by 0.4 eV, and formation energies in both HSE06 and r²SCAN by 0.2, apart from two sites in Si₃N₄. Where we compared them, HSE06's gaps of such cells lay from about 1.5 eV under measured ones (SiO₂ and AlN) to about 1 over (Nb₂O₅), so whether a level near an edge is in a real film's gap isn't settled.", "check_against_measurements": "In HSE06, eleven vertical levels in amorphous oxides were 0.9 eV from measured absorption, photoemission and detrapping energies (root mean square), which misses our bar of 0.6, though an absorption also has the attraction that these leave out. The error in a change was 1.2 eV, against 2.1 for predicting none. HSE06's thermodynamic levels in two silicate glasses failed against redox potentials in melts: under 80% of pairs were in order, and changes were worse than predicting none. A melt compensates each charge and these cells don't, and the errors follow the defect's charge, by about 1 eV for each unit.", "warnings": ["Some of these results are doubtful; see the notes after them."], "definitions": "A level is the Fermi level at which two relaxed charges are equal in energy, whatever barrier lies between them. A vertical level keeps the atoms of its first charge, and has no attraction between electron and hole. Each method's edges are its own highest filled and lowest empty levels of the same cell with nothing added. They can be tail states, and they and the film's own traps can lie on the miscoordinated atoms that a fast quench leaves. U is the level at which a charge gains an electron less that at which it loses one. It is given only at sites where every carrier is on or beside the defect, and the spin on the Hf changes in both steps with no bond between anions made or broken, so its mean needn't be the difference of the mean levels. A carrier counts as spread if under about half of it lies in a sphere of 15 atoms' volume. So small a cell can't hold a shallow, hydrogen-like state. A state with no unpaired electron is spin-restricted. Each method has its own state of each charge, which is the lowest that it found, except that one with a spread carrier has to be 0.7 eV lower to count, and one with a carrier trapped elsewhere 0.5 eV. Charges that weren't tried can be lower, as the film itself can trap further carriers. A bond is any contact within 0.45 Å of the covalent radii's sum that no third atom bridges at over 80°. Formation energies have the Fermi level at the method's own valence edge, and exchange atoms with hcp Hf and Si. They leave out what the glass itself gained, where undoing the defect shows a gain. If the Hf held all the change, its formal valence would be the charge plus 4. An atom's spin or share is that in its Voronoi cell.", "charges_tried": ["+1", "0", "−1"], "site": "1 of 6", "place_angstrom": [7.11, 6.62, 5.65], "bonds_of_the_Si_that_was_there_in_r2scan": "O at 1.61, O at 1.62, O at 1.62, O at 1.63 Å", "the_host_cells_atoms_by_number_of_bonds_in_r2scan": {"O": {"2": 72}, "Si": {"4": 36}}, "structure_before_relaxing_made_from_the_r2scan_host": {"lattice_angstrom": [[11.376, -0.183, 0.083], [-0.183, 11.779, 0.377], [0.083, 0.377, 11.96]], "positions_angstrom": {"O1": [1.97, 9.82, 11.91], "O2": [2.3, 9.64, 4.19], "O3": [10.48, 2.21, 10.49], "O4": [1.3, 4.61, 3.98], "O5": [5.87, 3.27, 6.01], "O6": [4.55, 8.43, 3.78], "O7": [4.61, 11.02, 4.01], "O8": [11.03, 9.3, 10.87], "O9": [1.16, 7.24, 3.78], "O10": [1.61, 10.75, 9.49], "O11": [3.93, 6.27, 11.7], "O12": [4.97, 10.13, 6.44], "O13": [10.45, 5.49, 7.13], "O14": [9.49, 6.19, 12.12], "O15": [6.29, 6.56, 4.25], "O16": [8.74, 8.62, 4.32], "O17": [3.85, 6.69, 9.14], "O18": [0.23, 9.35, 2.57], "O19": [5.28, 1.68, 1.22], "O20": [6.49, 10.69, 10.13], "O21": [9.2, 9.83, 6.56], "O22": [8.81, 4.47, 2.39], "O23": [4.32, 10.02, 8.95], "O24": [0.41, 2.1, 4.07], "O25": [6.4, 5.69, 6.76], "O26": [2.71, 11.08, 7.15], "O27": [5.01, 6.68, 1.91], "O28": [6.47, 3.86, 8.61], "O29": [10.86, 10.85, 0.69], "O30": [0.01, 9.15, 5.22], "O31": [6.12, 5.9, 10.27], "O32": [1.33, 6.48, 8.06], "O33": [1.57, 1.25, 7.79], "O34": [4.58, 4.18, 1.63], "O35": [8.68, 10.7, 11.4], "O36": [2.53, 0.57, 12.23], "O37": [7.26, 2.81, 3.79], "O38": [0.4, 1.68, 1.44], "O39": [8.39, 0.94, 9.36], "O40": [8.34, 3.88, 6.79], "O41": [9.13, 7.06, 2.36], "O42": [0.98, 3.34, 6.29], "O43": [11.14, 4.56, 11.08], "O44": [3.51, 9.99, 1.9], "O45": [5.22, 8.38, 10.73], "O46": [10.27, 3.97, 5.01], "O47": [10.62, 11.44, 3.35], "O48": [2.98, 8.46, 7.41], "O49": [6.85, 8.41, 2.46], "O50": [8.49, 4.7, 10.19], "O51": [8.59, 6.02, 5.35], "O52": [1.84, 8.19, 9.87], "O53": [10.85, 8.11, 7.69], "O54": [10.34, 6.46, 9.56], "O55": [6.0, 0.86, 5.24], "O56": [10.48, 1.89, 7.87], "O57": [2.49, 5.82, 1.98], "O58": [6.36, 3.37, 11.1], "O59": [7.77, 2.43, 1.17], "O60": [2.82, 2.29, 1.79], "O61": [9.56, 1.97, 2.91], "O62": [0.11, 10.85, 7.28], "O63": [9.08, 9.69, 2.03], "O64": [10.58, 11.65, 9.97], "O65": [0.95, 3.55, 8.92], "O66": [7.04, 0.82, 11.59], "O67": [11.23, 5.51, 2.11], "O68": [4.67, 2.54, 3.69], "O69": [4.29, 10.86, 11.42], "O70": [7.08, 10.49, 5.05], "O71": [1.66, 2.88, 11.32], "O72": [7.17, 8.11, 6.27], "Si73": [8.43, 8.43, 2.76], "Si74": [10.99, 1.27, 2.9], "Si75": [2.52, 7.44, 8.6], "Si76": [9.83, 5.47, 10.72], "Si77": [10.29, 10.69, 11.25], "Si78": [1.83, 1.63, 0.7], "Si79": [5.08, 9.95, 10.34], "Si80": [6.75, 4.14, 7.05], "Si81": [5.96, 2.37, 4.67], "Si82": [9.43, 4.84, 6.08], "Si83": [3.73, 9.78, 3.46], "Si84": [5.6, 11.08, 5.29], "Si85": [8.33, 2.94, 2.59], "Si86": [11.09, 6.58, 8.14], "Si87": [2.96, 10.51, 0.49], "Si88": [1.41, 11.43, 8.04], "Si89": [4.35, 2.66, 2.11], "Si90": [10.75, 9.39, 6.72], "Si91": [0.4, 3.38, 10.44], "Si92": [3.75, 9.9, 7.46], "Si93": [4.8, 6.82, 10.46], "Si94": [0.4, 3.55, 4.8], "Si95": [1.25, 9.54, 10.5], "Si96": [0.92, 8.83, 3.95], "Si97": [9.98, 1.26, 9.28], "Si98": [6.57, 1.88, 0.26], "Si99": [9.66, 5.68, 1.75], "Si100": [1.19, 5.85, 2.94], "Si101": [0.66, 2.57, 7.66], "Si102": [8.03, 9.31, 5.59], "Si103": [5.67, 7.51, 3.1], "Si104": [7.53, 11.69, 10.82], "Si105": [10.56, 10.31, 2.19], "Si106": [3.94, 5.63, 1.33], "Si107": [6.88, 4.48, 10.05], "Hf108": [7.11, 6.62, 5.65]}}, "gap_in_hse06_ev": 7.56, "gap_in_r2scan_ev": 6.42, "levels": [{"charges": "+1/0", "above_valence_edge_in_hse06_ev": 0.01, "below_conduction_edge_in_hse06_ev": 7.56, "notes_on_hse06": ["Here the spin changes on the atoms beside the Hf, and hardly on the Hf itself."]}, {"charges": "0/−1", "above_valence_edge_in_hse06_ev": 7.78, "below_conduction_edge_in_hse06_ev": -0.22, "above_valence_edge_in_r2scan_ev": 6.8, "notes_on_hse06": ["Here it lies above the conduction edge, so charge −1 is at best metastable."]}], "vertical_levels": [{"from_charge": "+1", "to_charge": "0", "above_valence_edge_in_hse06_ev": 1.61, "below_conduction_edge_in_hse06_ev": 5.95}, {"from_charge": "−1", "to_charge": "0", "above_valence_edge_in_hse06_ev": 6.17, "below_conduction_edge_in_hse06_ev": 1.4}], "states_in_hse06": [{"charge": "+1", "unpaired_electrons": 1, "carriers": "on or beside the defect", "lowest_of_the_charges_tried_at_fermi_levels": "below 0.01 eV", "correction_included_in_hse06_ev": 0.65, "bonds_of_the_added_Hf": "O at 1.91, O at 1.93, O at 1.97, O at 2.10, O at 2.20 Å", "atoms_with_most_spin": [{"atom": "O25", "spin": 0.71, "from_the_added_atom_angstrom": 2.1, "bonds": "Si at 1.68, Hf at 2.10 Å"}, {"atom": "O5", "spin": 0.23, "from_the_added_atom_angstrom": 3.7, "bonds": "Si at 1.61, Si at 1.67 Å"}], "other_minima": [{"uncorrected_energy_over_this_in_hse06_ev": 0.08, "unpaired_electrons": 1}], "unpaired_electrons_tried_in_either_method": [1], "starts": {"HSE06": 3, "r²SCAN": 9}, "largest_force_ev_per_angstrom": 0.037, "relaxed_positions_of_atoms_that_moved_over_0.15_angstrom": {"O2": [2.42, 9.54, 4.11], "O6": [4.81, 8.66, 3.58], "O7": [4.56, 11.18, 3.96], "O9": [1.26, 7.18, 3.65], "O11": [3.81, 6.15, 11.5], "O13": [10.42, 5.42, 7.27], "O15": [6.09, 6.45, 3.79], "O16": [8.07, 8.42, 4.32], "O17": [3.82, 6.7, 8.99], "O21": [9.32, 9.95, 6.16], "O25": [6.18, 5.47, 6.78], "O27": [4.61, 6.93, 1.62], "O28": [6.53, 3.76, 8.72], "O30": [0.14, 9.02, 5.19], "O32": [1.24, 6.61, 8.01], "O36": [2.57, 0.67, 12.1], "O41": [9.19, 7.02, 2.49], "O44": [3.53, 10.15, 1.82], "O46": [10.35, 3.83, 5.13], "O49": [6.87, 8.22, 1.99], "O51": [8.71, 5.86, 5.35], "O53": [10.62, 8.1, 7.56], "O54": [10.31, 6.61, 9.59], "O55": [5.85, 0.97, 5.28], "O57": [2.34, 5.62, 1.8], "O58": [6.47, 3.45, 11.23], "O59": [7.88, 2.23, 1.24], "O61": [9.69, 2.05, 2.99], "O63": [9.08, 9.68, 2.3], "O67": [11.16, 5.38, 2.19], "O68": [4.69, 2.73, 3.66], "O70": [7.04, 10.7, 5.04], "O72": [7.14, 8.42, 6.55], "Si73": [8.32, 8.34, 2.68], "Si80": [6.81, 3.97, 7.18], "Si82": [9.51, 4.73, 6.15], "Si83": [3.8, 9.89, 3.36], "Si102": [7.91, 9.49, 5.61], "Si103": [5.58, 7.54, 2.71], "Si106": [3.79, 5.63, 1.14], "Hf108": [7.06, 6.81, 5.42]}}, {"charge": "0", "unpaired_electrons": 0, "lowest_of_the_charges_tried_at_fermi_levels": "above 0.01 eV", "formation_energy_in_r2scan_ev": -0.99, "bonds_of_the_added_Hf": "O at 1.93, O at 1.94, O at 1.97, O at 1.99, O at 2.31 Å", "unpaired_electrons_tried_in_either_method": [0], "starts": {"HSE06": 2, "r²SCAN": 7}, "largest_force_ev_per_angstrom": 0.029, "relaxed_positions_of_atoms_that_moved_over_0.15_angstrom": {"O2": [2.41, 9.58, 4.07], "O6": [4.79, 8.68, 3.58], "O7": [4.56, 11.21, 3.93], "O9": [1.27, 7.19, 3.63], "O11": [3.82, 6.19, 11.54], "O12": [4.89, 10.16, 6.26], "O13": [10.41, 5.39, 7.29], "O15": [6.06, 6.49, 3.94], "O16": [8.13, 8.47, 4.34], "O21": [9.36, 10.03, 6.12], "O23": [4.44, 10.07, 8.81], "O25": [6.4, 5.69, 6.99], "O27": [4.65, 6.89, 1.69], "O28": [6.52, 3.73, 8.67], "O30": [0.17, 9.02, 5.2], "O32": [1.21, 6.65, 8.01], "O36": [2.56, 0.68, 12.08], "O41": [9.22, 7.05, 2.48], "O44": [3.55, 10.18, 1.79], "O46": [10.33, 3.87, 5.12], "O49": [6.87, 8.19, 2.06], "O51": [8.77, 5.97, 5.36], "O53": [10.56, 8.1, 7.53], "O54": [10.28, 6.63, 9.59], "O55": [5.83, 0.98, 5.3], "O57": [2.35, 5.61, 1.81], "O59": [7.85, 2.29, 1.22], "O63": [9.06, 9.68, 2.26], "O67": [11.16, 5.38, 2.17], "O68": [4.68, 2.7, 3.66], "O69": [4.25, 10.86, 11.28], "O70": [7.05, 10.75, 4.99], "O71": [1.6, 3.02, 11.37], "O72": [7.19, 8.56, 6.59], "Si83": [3.8, 9.92, 3.34], "Si84": [5.52, 11.23, 5.23], "Si102": [7.94, 9.55, 5.58], "Si103": [5.59, 7.52, 2.81], "Si106": [3.82, 5.62, 1.17], "Hf108": [7.06, 6.85, 5.6]}}, {"charge": "−1", "unpaired_electrons": 1, "carriers": "on or beside the defect", "formation_energy_in_r2scan_ev": 5.81, "correction_included_in_hse06_ev": 0.22, "bonds_of_the_added_Hf": "O at 1.98, O at 2.03, O at 2.03, O at 2.04, O at 2.44 Å", "atoms_with_most_spin": [{"atom": "Hf108", "spin": 0.51}], "unpaired_electrons_tried_in_either_method": [1], "starts": {"HSE06": 1, "r²SCAN": 7}, "largest_force_ev_per_angstrom": 0.034, "relaxed_positions_of_atoms_that_moved_over_0.15_angstrom": {"O2": [2.37, 9.7, 4.07], "O6": [4.44, 8.29, 3.57], "O7": [4.79, 10.9, 3.85], "O9": [1.31, 7.24, 3.72], "O11": [3.77, 6.17, 11.54], "O12": [4.9, 10.09, 6.28], "O15": [6.16, 6.21, 3.85], "O16": [8.39, 8.51, 4.44], "O21": [9.44, 10.08, 6.28], "O23": [4.48, 9.96, 8.83], "O25": [6.07, 5.68, 6.88], "O26": [2.8, 11.17, 7.22], "O27": [4.89, 6.76, 1.6], "O30": [0.21, 9.07, 5.28], "O40": [8.23, 4.02, 6.74], "O44": [3.59, 10.07, 1.79], "O46": [10.29, 3.84, 5.13], "O49": [6.79, 8.35, 2.32], "O51": [8.84, 6.06, 5.18], "O53": [10.68, 8.13, 7.64], "O55": [5.8, 0.88, 5.17], "O62": [0.24, 10.78, 7.34], "O63": [9.02, 9.73, 2.26], "O69": [4.22, 10.84, 11.27], "O70": [7.17, 10.69, 5.18], "O72": [7.42, 8.44, 6.78], "Si83": [3.81, 9.73, 3.33], "Si102": [8.05, 9.46, 5.74], "Si103": [5.61, 7.37, 2.91], "Si106": [3.86, 5.61, 1.17], "Hf108": [7.01, 6.84, 5.58]}}], "notes_on_the_results": {"warnings": ["HSE06 often shares a hole between two O in silica, as at five of our six sites of Al there, where spin resonance finds it on one."]}}